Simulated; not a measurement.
{"formula": "Ti2V2Rh", "space_group": "I4/mmm", "property": "plasma frequency and Fermi velocity", "method": {"name": "r²SCAN", "program": "The DFT code and BoltzTraP2 26.3.1", "known_error": "In our tests on 28 metals, its plasma frequencies missed the measured ones by 13% in the median and were mostly too high, most of all in the magnets Fe and FeSn, at 1.7 and 2.6 times the measured."}, "notes": ["BoltzTraP2 interpolated the bands from 616 irreducible k-points. The sums over the Fermi surface are at 300 K, without spin–orbit coupling, averaged over magnetic domains. The plasma frequency is Drude's, unscreened. All electrons are taken to have one mean free path λ, which isn't calculated. Correlations that make electrons heavier are left out.", "These are the figures of the magnetic order that is given, and can change much with that order."], "caution": "The crystal's structure or ground state is in some doubt; see the notes after the results.", "values": {"plasma_frequency_eV": 3.27, "rms_fermi_velocity_1e5_m_per_s": 2.69, "resistivity_times_mean_free_path_1e-16_ohm_m2": 13.6, "lowest_plasma_frequency_eV": 2.06, "highest_plasma_frequency_eV": 3.73, "resistivity_times_mean_free_path_along_best_axis_1e-16_ohm_m2": 10.4, "resistivity_times_mean_free_path_along_worst_axis_1e-16_ohm_m2": 35.4}, "structure": {"cell": {"a": 3.074, "c": 15.405}, "sites": [["Ti", "4e", 0, 0, 0.3978], ["V", "4e", 0, 0, 0.206], ["Rh", "2a", 0, 0, 0]], "relaxed_in": "r²SCAN", "starting_structure": "a calculated one from the Alexandria database"}, "ground_state": {"method": "r²SCAN", "program": "dft", "energy_above_hull_meV_per_atom": 0, "magnetic_order": "antiferromagnetic"}, "notes_on_the_results": {"notes": ["The plasma frequency is 3.73 eV in the ab plane and 2.06 along c, with a root mean square of 3.27. On their own k-mesh, these sums have 0.83 states per eV and atom at the Fermi level.", "The resistivity times λ is 10.4 × 10⁻¹⁶ Ω m² in the ab plane and 35.4 along c, with a harmonic mean of 13.6.", "The remaining notes are on the crystal's structure and ground state.", "DFT often gives a metal weak moments that the real one lacks, so this one's may not be real.", "In its magnetic order, a distortion strains the crystal by up to 0.7%, which is averaged out in the structure that is given."]}, "run_times": {"this_property": ["r²SCAN single point with band energies, 5 runs (10 atoms, 800 k-points, spin-polarised): from 37 s to 53 s (both of those: bands at 320 k-points) on 16 vCPUs (AMD EPYC), summing to 3.9 min.", "BoltzTraP2, band interpolation and Boltzmann transport, 3 runs (10 atoms, 16 bands): from 5 s (112 irreducible k-points) to 9 s (616 irreducible k-points) on 4 vCPUs (AMD EPYC), summing to 20 s.", "Together these used 64 vCPU-minutes."]}}